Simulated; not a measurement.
{"formula": "Sr3B2N4", "space_group": "P2_12_12_1", "property": "orbital make-up of the electronic states", "method": {"name": "r²SCAN, with Löwdin's projections of the states", "program": "our DFT code", "known_error": "In our tests on 61 crystals, our DFT code and VASP agreed within 0.05 eV on a centre and 1 point on a share nine times in ten, but another choice of orbitals often changes a share by 10 to 60% of itself, and typically moves a centre by 0.1 eV, or by 0.3 for an early metal's d and 0.7 for a metal's p."}, "notes": ["Our DFT code projects the states on free atoms' orbitals, made orthogonal by Löwdin's method, and our own script averages over energy, so counts and shares are approximate.", "A shell's centre is the mean energy of the middle 80% of its filled states, over all its element's atoms, and its marks are the means around their 10% and 90% points. Its count includes its share of the bonds, so a formally empty shell has one too.", "What a shell has below the lowest energy that is counted, as in the 2s bands of N, O and F, is left out, so its count can be short.", "Energies are from the valence-band top, and states are counted down to −12 eV. A shell may have gaps between its marks, so its centre is a mean and needn't be a level. Weight in a distant band can pull a mark far out, and the centre too.", "The shares of the highest filled and the lowest empty state are means over any states that are degenerate with them. Those within 0.3 eV can differ, since a flatter band nearby can outweigh that state.", "The empty d shell of Sr is projected on for the shares, and not for the counts.", "The d shell of Sr is wide enough to take in part of the neighbours' states, so its weight in the filled states can be too high.", "The remaining notes are on the crystal's structure and ground state.", "The gap in r²SCAN is typically 20 to 30% too narrow, by our tests."], "caution": "Some of these results are doubtful; see the notes after them.", "structure": {"cell": {"a": 3.972, "b": 10.709, "c": 13.785}, "sites": [["Sr", "4a", 0.0979, 0.1892, 0.3866], ["Sr", "4a", 0.1464, 0.4545, 0.8282], ["Sr", "4a", 0.2187, 0.344, 0.0926], ["B", "4a", 0.0906, 1.0001, 0.0207], ["B", "4a", 0.239, 0.1364, 0.7602], ["N", "4a", 0.0804, 0.3953, 0.4952], ["N", "4a", 0.0925, 0.2461, 0.7425], ["N", "4a", 0.1375, 0.9755, 0.2843], ["N", "4a", 0.2074, 0.1166, 0.0372]], "relaxed_in": "r²SCAN", "starting_structure": "a calculated one from the Open Quantum Materials Database"}, "values": {"filled_shells": {"B 2p": {"electrons_per_atom": 1.5, "centre_eV": -2.7, "lower_mark_eV": -3.3, "upper_mark_eV": -2.2}, "N 2p": {"electrons_per_atom": 4.4, "centre_eV": -1.86, "lower_mark_eV": -3.7, "upper_mark_eV": -0.2}}, "shares_within_0.3_eV_of_the_valence_band_top_percent": {"N 2p": 88, "Sr 4d": 8, "B 2p": 1, "the rest": 4}, "shares_within_0.3_eV_of_the_conduction_band_bottom_percent": {"Sr 4d": 19, "B 2p": 5, "N 2p": 5, "the rest": 71}, "shares_of_the_highest_filled_state_percent": {"N 2p": 92, "Sr 4d": 5, "B 2p": 1, "the rest": 3}, "shares_of_the_lowest_empty_state_percent": {"Sr 4d": 16, "B 2p": 4, "N 2p": 3, "the rest": 76}}, "ground_state": {"method": "r²SCAN", "program": "our DFT code", "energy_above_hull_meV_per_atom": 0, "magnetic_order": "none"}, "notes_on_the_results": {"notes": ["The rest of the states lies in shells that aren't named, such as most elements' outer s, or in no orbital, as between the atoms. At the conduction-band bottom it is so large that the named shells are a poor description. Most metals' empty p shells aren't projected on, so their neighbours' counts and shares take in part of that weight."]}, "run_times": {"this_property": ["Our DFT code, r²SCAN single point with density of states, 2 runs (36 atoms, 63 k-points, 336-point k-mesh for the density of states): 2.9 to 3.3 min each on 16 vCPUs (AMD EPYC).", "Of these, the runs added for the analysis of the shells (methods run: r²SCAN) used 46 vCPU-minutes.", "Of these, the runs added for the analysis of the band edges (methods run: r²SCAN) used 53 vCPU-minutes.", "A calculation may also rest on runs that weren't added for it."]}}